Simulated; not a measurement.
{"formula": "Li2GeO3", "space_group": "Cmc2_1", "property": "the optical frequencies, with the atoms that move in each", "method": {"name": "lattice dynamics at Γ, starting from the crystal as relaxed in BEEF-vdW", "program": "VASP 6.6.1", "run_in": "BEEF-vdW", "as_run": ["VASP calculated the vibrations at Γ from displacements in BEEF-vdW, for the relaxed crystal."], "in_general": "The harmonic frequencies at the zone centre of the primitive cell are calculated in the ground state's own method and magnetic order, for a metal or an insulator. They leave out the longitudinal shift, anharmonicity and the rest of the zone, so they can't show that a crystal is stable. Against 15 or more crystals' measurements, r²SCAN's and HSE06's highest frequency was typically 2 or 3% off, more if soft. Our DFT code gives the force constants, or VASP the forces on displaced atoms, from which our own scripts take them. The scripts impose the crystal's symmetry and the acoustic sum rule, and find the modes."}, "notes": ["VASP calculated the vibrations at Γ from displacements in BEEF-vdW, for the relaxed crystal."], "values": {"lowest_optical_vibration_at_Γ_in_cm⁻¹": 152, "highest_vibration_at_Γ_without_the_longitudinal_shift_in_cm⁻¹": 761}, "structure": {"cell": {"a": 9.692, "b": 5.535, "c": 4.956}, "sites": [["Li", "8b", 0.175, 0.1566, 0], ["Ge", "4a", 0, 0.3216, 0.4877], ["O", "4a", 0, 0.3644, 0.8578], ["O", "8b", 0.1535, 0.1822, 0.3949]], "relaxed_in": "BEEF-vdW", "starting_structure": "a measured one from the Crystallography Open Database"}, "notes_on_the_results": {"notes": ["Optical vibrations at Γ in cm⁻¹, each with the element that has the largest share of its kinetic energy: 152 (62% Ge), 167 (54% Ge), 234 (85% O), 245 (73% Ge), 246 (82% O), 253 (38% O), 280 (53% O), 289 (61% O), 296 (75% O), 313 (58% O), 329 (70% Li), 347 (86% Li), 353 (60% Li), 357 (57% O), 383 (62% O), 384 (76% O), 391 (69% O), 426 (69% Li), 442 (78% Li), 447 (83% Li), 460 (75% O), 481 (75% Li), 484 (80% Li), 484 (91% Li), 485 (92% Li), 488 (76% Li), 527 (79% O), 618 (95% O), 659 (89% O), 743 (96% O), 760 (79% O), 761 (79% O), 761 (91% O). In a polar crystal these are the transverse frequencies.", "Each element's frequency in cm⁻¹, if one of its atoms moved in every primitive cell, all in step, with the other atoms held, as a root mean square over sites and directions: Li 408, Ge 340 and O 484. The root mean square of all the frequencies at Γ, with the three acoustic ones as zero, is 438 cm⁻¹."]}, "run_times": {"this_calculation": ["VASP, BEEF-vdW forces in one displaced cell for Γ phonons, 20 runs (12 atoms, 72 k-points): 66 s to 4.8 min each on 16 vCPUs, summing to 49 min."]}}